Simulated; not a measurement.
{"formula": "CaPd2Sb", "space_group": "Pnma", "property": "relaxed structure and formation energy", "method": {"name": "r²SCAN", "program": "dft", "known_error": "On compounds other than oxides and halides in our tests, it missed measured formation enthalpies by 0.06 eV per atom and volumes by 1.6% on average. Its competing phases and elements may have used any of our builds. Put on one zero, their energies agreed within 0.13 meV per atom in nine of ten, but about one magnetic run in fifty ended in another state."}, "notes": ["The values with spin–orbit coupling rest on a further run, with no atom moved. All the others leave it out.", "The hull is built from a list of measured and predicted phases of these elements, in the same method. Most of those were relaxed by a learned potential and then loosely by DFT, which in a few left the potential's cell as it was.", "In our tests the cohesive energies of 22 transition metals missed by 0.4 eV per atom on average, and a compound carries its elements' errors in proportion.", "The states at the Fermi level are averaged over about 0.1 eV.", "The formation energy is relative to fcc Ca, fcc Pd (ferromagnetic in r²SCAN, unlike the real metal; the moments lower that metal by about 10 meV per Pd atom) and rhombohedral Sb."], "caution": "Some of these results are doubtful; see the notes after them.", "structure": {"cell": {"a": 7.626, "b": 7.204, "c": 6.131}, "sites": [["Ca", "4c", 0.0227, 0.25, 0.1606], ["Pd", "8d", 0.1751, 0.0513, 0.5737], ["Sb", "4c", 0.3742, 0.25, 0.8386]], "relaxed_in": "r²SCAN", "before_relaxation": {"source": "a calculated one from the Alexandria database", "space_group": "Pnma", "cell": {"a": 7.63, "b": 7.263, "c": 6.187}, "sites": [["Ca", "4c", 0.0218, 0.25, 0.1603], ["Pd", "8d", 0.1774, 0.0506, 0.5729], ["Sb", "4c", 0.3754, 0.25, 0.8388]]}}, "values": {"formation_energy_eV_per_atom": -0.836, "energy_above_hull_meV_per_atom": 0, "cohesive_energy_eV_per_atom": 4.04, "band_gap_eV": 0.0, "states_at_fermi_level_per_eV_per_atom": 0.3, "unenhanced_sommerfeld_coefficient_mJ_per_K2_per_mol_of_atoms": 0.71, "density_g_per_cm3": 7.39, "volume_Å3_per_atom": 21.05, "magnetic_order": "none", "formation_energy_with_spin_orbit_eV_per_atom": -0.829, "band_gap_with_spin_orbit_eV": 0.0, "states_at_fermi_level_with_spin_orbit_per_eV_per_atom": 0.29, "dimensions_of_bonding": 3, "is_polar": false, "nearest_neighbours_Å": {"Pd–Sb": 2.63, "Ca–Pd": 3.1}, "neighbours": {"Ca": "8 Pd at 3.10 to 3.34 Å and 3 Sb (1 at 3.26, 1 at 3.27 and 1 at 3.33 Å) [2 more Sb at 3.84 Å]", "Pd": "3 Sb (1 at 2.63, 1 at 2.64 and 1 at 2.76 Å), 4 Pd (1 at 2.86, 1 at 2.91 and 2 at 3.35 Å) and 4 Ca at 3.10 to 3.34 Å", "Sb": "6 Pd (2 at 2.63, 2 at 2.64 and 2 at 2.76 Å) and 3 Ca (1 at 3.26, 1 at 3.27 and 1 at 3.33 Å) [2 more Ca at 3.84 Å]"}, "shortest_distances_of_other_pairs_Å": {"Sb–Sb": 3.96, "Ca–Ca": 3.97}, "lowest_mixture_of_other_formulas": [{"formula": "CaPdSb", "space_group": "Pnma", "share_of_atoms": 0.469, "formation_energy_eV_per_atom": -1.014, "structure_is_from": "the Materials Project"}, {"formula": "Ca2Pd9Sb3", "space_group": "Cmcm", "share_of_atoms": 0.438, "formation_energy_eV_per_atom": -0.666, "structure_is_by_analogy": true}, {"formula": "CaPd2", "space_group": "Fd-3m", "share_of_atoms": 0.094, "formation_energy_eV_per_atom": -0.716, "structure_is_from": "the Materials Project"}], "energy_above_that_mixture_meV_per_atom": -2}, "notes_on_the_results": {"notes": ["DFT reaches this structure both by itself and after a learned potential has taken the relaxation's first steps. No distortion of lower symmetry was looked for, except any that an order of spins or orbitals brings, so the crystal may be unstable against one.", "Learned potentials relaxed some other structures of this formula and put them higher, and DFT didn't calculate them, so one may still be lower.", "No lower state came from starting with parallel spins.", "It has no gap, as the valence and conduction bands overlap, by at least 0.43 eV.", "With spin–orbit coupling it has no gap, as the valence and conduction bands overlap by at least 0.39 eV. Without it there is none, as they overlap by at least 0.43 eV. The two overlaps come from different k-points, so a change in them needn't all be the coupling's."]}, "run_times": {"relaxation_and_ground_state": ["The learned potential PET-MAD, first guess at the structure, which DFT may not use (16 atoms): 13 s on 4 vCPUs (AMD EPYC).", "r²SCAN single point, 5 runs (16 atoms): from 11 s (96 k-points, light settings) to 65 s (256 k-points) on 4 vCPUs, summing to 2.4 min.", "r²SCAN single point (16 atoms, 36 k-points, spin-polarised): 8 s on 16 vCPUs (AMD EPYC).", "r²SCAN relaxation, 2 runs (16 atoms): 19 s (48 k-points, 4 steps) and 33 s (120 k-points, 7 steps) on 4 vCPUs.", "r²SCAN single point with band energies (16 atoms, 150 k-points, bands at 150 k-points): 17 s on 16 vCPUs (AMD EPYC).", "r²SCAN single point with band energies (16 atoms, 150 k-points, bands at 409 k-points): 4 s on one H100 GPU.", "r²SCAN single point with band energies, 2 runs (16 atoms, 150 k-points): 19 s (bands at 10 k-points) and 72 s (bands at 47 k-points) on 4 vCPUs (Intel Xeon).", "r²SCAN single point with density of states (16 atoms, 54 k-points, 432-point k-mesh for the density of states): 72 s on 4 vCPUs (Intel Xeon Platinum 8375C).", "r²SCAN+SOC single point with density of states (16 atoms, 54 k-points, 432-point k-mesh for the density of states): 44 s on 16 vCPUs (AMD EPYC).", "r²SCAN+SOC single point with band energies (16 atoms, 54 k-points, bands at 15 k-points): 2.1 min on 4 vCPUs (Intel Xeon Platinum 8259CL).", "Together these used 51 vCPU-minutes and 4 s of an H100."]}}